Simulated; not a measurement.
{"formula": "La2Ir2Ga3", "space_group": "C2/m", "property": "Mössbauer parameters", "of": {"nucleus": "193Ir"}, "method": {"name": "r²SCAN", "program": "dft", "known_error": "These runs use's own PAW data, which differ from the ground state's."}, "notes": ["Spin–orbit coupling is left out, which can move the gradients at and beside Ir. In our tests it moved some heavy elements' by next to nothing, and Bi's in Bi₂Se₃ by over half."], "structure": {"cell": {"a": 10.711, "b": 4.149, "c": 7.318, "beta": 117.15}, "sites": [["La", "4i", 0.3581, 0, 0.2363], ["Ir", "4i", 0.3666, 0, 0.7973], ["Ga", "2a", 0, 0, 0], ["Ga", "4i", 0.1469, 0, 0.4372]], "relaxed_in": "r²SCAN", "starting_structure": "a calculated one from the Alexandria database"}, "values": {"sites": {"Ir": {"isomer_shift_mm_per_s": 0.7, "quadrupole_splitting_mm_per_s": 3.54, "Vzz_1e21_V_per_m2": 22.6, "asymmetry": 0.3, "Vzz_axis": "at 83° to its shortest bond (to Ga)"}}}, "ground_state": {"method": "r²SCAN", "program": "dft", "energy_above_hull_meV_per_atom": 50, "magnetic_order": "none"}, "notes_on_the_results": {"notes": ["The parameters are for atoms at rest. Velocities are for the γ ray of 73 keV. The splitting has the sign of eQVzz, for the ground level's tabulated quadrupole moment Q of +751 mb (Stone, IAEA, INDC(NDS)-0833, 2021).", "By Löwdin's projections in the DFT code, Ir's d orbitals hold 8.07 electrons, and dxy + dx²−y² − (dxz + dyz)/2 − dz² is −0.10, with z along the axis of Vzz. These counts move charge from anions to cations, so they compare only between sites with like neighbours, and to about 0.03 electron. A positive imbalance makes Vzz more positive, but uneven p orbitals, which aren't counted, often outweigh it.", "The isomer shift is against Ir metal, from the density at the nucleus by a straight line that is fitted to the measured shifts of 7 sites. So few sites make the known error itself unsure, and five of them are complex ions, which we calculated in salts of our own choice."]}, "run_times": {"this_property": ["r²SCAN single point with electric field gradients (7 atoms, 2,800 k-points): 52 s on 16 vCPUs (Intel Xeon).", "r²SCAN single point with electric field gradients on a coarser k-mesh as a check (7 atoms, 1,323 k-points): 2.8 min on 4 vCPUs (Intel Xeon).", "r²SCAN single point (7 atoms, 672 k-points): 15 s on 16 vCPUs (AMD EPYC).", "Together these used 29 vCPU-minutes."]}}